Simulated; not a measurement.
{"material": "Fm-3m ScS(100) on Pm-3n W(100)", "family": "joints between two conductors", "design": {"substrate": "W Pm-3n", "film": "ScS", "fit": 1}, "method": "One abrupt interface between two stoichiometric slabs in vacuum, at 0 K, with the film strained to the substrate. Indices are on the axes of each space group's standard setting. Each crystal was relaxed beforehand in r²SCAN+rVV10 in VASP. The learned potential PET-MAD ranked its faces and endings, and with D3 chose the arrangement, and but for magnetic metals and some other magnets set the film's thinning and inner displacements and each slab's far face, which DFT holds as they are. r²SCAN+rVV10 in our DFT code (PAW, 480 eV, dipole correction) relaxed up to 6 Å on each side of the interface, and the same atoms of each slab alone, for up to three pairs of endings. The values are those of the pair with the highest work of separation less the cost of its two cuts, which is the potential's less what the bare slabs gain in DFT.", "check_against_measurements": {"summary": "The works were compared with published values for 30 pairs. The 6 pairs of solid elements, whose values rest on estimated surface energies, were 0.27 J/m² off (root mean square), but the 24 of a metal on a carbide, nitride or boride, mostly measured as liquid drops and then raised by 28% (the median by which the solid metals' calculated surface energies exceed their liquids' measured surface tensions), were 1.3 J/m² too high on average, and their differences hardly beat predicting none (1.15 against 1.26 J/m²). The work functions of 41 faces, nearly all of elements, were 0.31 eV off, and 0.11 eV too low on average. Works between other compounds, and the distance, are unchecked. About a fifth of the library was added after this comparison: most of its magnets, ordered alloys and semimetals, every crystal of over 24 atoms, and those with Pr, Nd or a noble gas.", "properties": {"work of separation": {"bar": "missed, with an error in a change of 1.18 J/m², against a bar of 0.45 and 1.44 for predicting no change", "least_change_taken_as_resolved": "1.45 J/m²"}, "contact potential": {"bar": "missed, with an error in a change of 0.41 eV, against a bar of 0.30 and 0.82 for predicting no change", "least_change_taken_as_resolved": "0.45 eV"}}}, "warnings": ["Nothing tests how far the two crystals would react in time, or whether this interface could be grown. Other faces, endings or oxygen contents can give very different values."], "substrate": {"formula": "W", "space_group": "Pm-3n", "lattice_lengths_A": [5.037, 5.037, 5.037], "face": "(100)", "cells_in_the_ending": 1, "outer_planes_before_relaxing": "W₃, W at 1.3 Å, W₃ at 2.5 Å", "bare_work_function_eV": 5.13}, "film": {"formula": "ScS", "space_group": "Fm-3m", "lattice_lengths_A": [5.205, 5.205, 5.205], "face": "(100)", "cells_in_the_ending": 1, "outer_planes_before_relaxing": "ScS, ScS at 2.6 Å", "on_the_relaxed_bare_face": "each element's outermost atom lies at a depth of 0.0 Å for S and 0.4 Å for Sc", "note": "The lattice lengths are the unstrained crystal's, and the bare levels the strained film's.", "bare_work_function_eV": 2.89}, "fit": "2 cells of ScS(100) on 1 of W(100), with [010] along [010], in 25.4 Å² and 40 atoms; the film is strained by −3.2% and −3.2% in the plane and +0.9% along its normal", "values": {"work_of_separation_J_per_m2": 3.14, "shortest_distance_across_A": 2.49, "contact_potential_eV": -2.24}, "standard_errors": {}, "definitions": {"work_of_separation_J_per_m2": "The energy to part the interface into two relaxed slabs, with the film still strained.", "shortest_distance_across_A": "The shortest distance between an atom of the substrate and one of the film.", "contact_potential_eV": "The film's work function less the substrate's, on the bare faces that join."}, "search": ["the learned potential PET-MAD, with D3's dispersion, relaxed 32 placings of 2 pairs of endings, and has a work of separation of 3.65 J/m² for this one", "W ends, before relaxing and in one cell of its face, in W₃, W at 1.3 Å, W₃ at 2.5 Å", "ScS ends, before relaxing and in one cell of its face, in ScS, ScS at 2.6 Å"], "other_endings": ["in the same DFT with W ending in W, W₃ at 1.3 Å, W at 2.5 Å, which ranks 0.56 J/m² behind: contact potential −1.52 eV and work of separation 2.56 J/m², with a bare work function of 4.40 eV for W and S–W nearest across (its joined cell's furthest atom, of Sc, moved 0.71 Å)"], "bonding": "shortest distance across 2.49 Å (S–W, the film's atom first); contacts within 1.17 times their covalent radii and 0.7 Å of both atoms' shortest: S–W 11.8 per nm² at 2.49–2.65 Å, Sc–W 19.7 per nm² at 2.85–3.02 Å", "structure": {"cell_A": [[5.037, 0.0, 0.0], [0.0, 5.037, 0.0], [0.0, 0.0, 38.4]], "symbols": "W W W W W W W W W W W W W W W W W W W W Sc S Sc S Sc S Sc S Sc S Sc S Sc S Sc S Sc S Sc S", "substrate_atoms": 20, "positions_from_the_learned_potential_A": [[5.03, 2.52, 7.09], [0.0, 5.04, 8.06], [2.52, 1.25, 8.3], [2.52, 3.79, 8.3], [5.04, 2.52, 9.47], [2.52, 2.52, 10.75], [1.25, 5.04, 10.72], [3.79, 5.04, 10.72], [0.0, 2.52, 12.01], [0.0, 0.0, 13.25], [2.52, 1.26, 13.25], [2.52, 3.78, 13.25], [0.0, 2.52, 14.55], [2.52, 2.52, 15.73], [1.25, 5.04, 15.74], [3.79, 5.04, 15.75], [5.03, 2.52, 17.14], [5.04, 5.03, 18.36], [2.52, 1.26, 18.09], [2.51, 3.77, 18.09], [5.03, 2.52, 30.93], [5.03, 0.0, 31.31], [5.04, 5.04, 28.58], [5.04, 2.52, 28.46], [0.0, 2.52, 25.91], [0.0, 0.01, 25.91], [5.04, 0.01, 23.36], [5.03, 2.52, 23.26], [5.04, 2.52, 19.95], [5.03, 5.03, 20.82], [2.52, 0.0, 30.93], [2.52, 2.52, 31.31], [2.52, 2.52, 28.58], [2.52, 5.04, 28.46], [2.52, 0.01, 25.91], [2.52, 2.52, 25.91], [2.52, 2.52, 23.27], [2.52, 0.0, 23.3], [2.52, 5.04, 20.67], [2.51, 2.52, 20.45]], "relaxed_positions_A": [[5.03, 2.52, 7.09], [0.0, 5.04, 8.06], [2.52, 1.25, 8.3], [2.52, 3.79, 8.3], [5.04, 2.52, 9.47], [2.52, 2.52, 10.75], [1.25, 5.04, 10.72], [3.79, 5.04, 10.72], [0.0, 2.52, 12.01], [0.0, 0.0, 13.25], [2.52, 1.26, 13.25], [2.52, 3.78, 13.25], [-0.0, 2.52, 14.58], [2.52, 2.52, 15.75], [1.25, 5.04, 15.76], [3.79, 5.04, 15.76], [5.04, 2.52, 17.14], [5.04, 5.04, 18.33], [2.52, 1.26, 18.12], [2.52, 3.78, 18.12], [5.03, 2.51, 30.96], [5.03, -0.0, 31.33], [5.03, 5.03, 28.61], [5.03, 2.51, 28.49], [-0.0, 2.52, 25.94], [-0.0, 0.0, 25.94], [5.04, -0.0, 23.37], [5.04, 2.52, 23.25], [5.04, 2.52, 20.0], [5.04, 5.04, 20.83], [2.51, -0.0, 30.96], [2.51, 2.51, 31.33], [2.52, 2.51, 28.61], [2.51, 5.03, 28.49], [2.52, 0.0, 25.94], [2.52, 2.52, 25.94], [2.52, 2.52, 23.24], [2.52, -0.0, 23.33], [2.52, 5.04, 20.74], [2.52, 2.52, 20.45]], "largest_force_eV_per_A": 0.023}, "run_times": ["structure search with the learned potential PET-MAD and D3 (40 atoms): 81 s on 16 vCPUs (AMD EPYC).", "r²SCAN+rVV10 relaxation of a slab in our DFT code, 5 runs (20 to 40 atoms): 29 to 82 s each on 16 vCPUs (AMD EPYC, Intel Xeon).", "r²SCAN+rVV10 single point of a slab in our DFT code, 5 runs (20 to 40 atoms): 16 to 40 s each on 16 vCPUs (AMD EPYC, Intel Xeon)."]}